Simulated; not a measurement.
{"formula": "TiCr5Ga2", "space_group": "P-4m2", "property": "relaxed structure and formation energy", "method": {"name": "r²SCAN", "program": "dft", "known_error": "On magnetic metals in our tests, it missed measured formation enthalpies by 0.08 eV per atom and volumes by 2% on average. Its competing phases and elements may have used any of our builds. Put on one zero, their energies agreed within 0.13 meV per atom in nine of ten, but about one magnetic run in fifty ended in another state."}, "notes": ["A learned potential took the relaxation's first steps, and DFT finished it. No distortion of lower symmetry was looked for, except any that an order of spins or orbitals brings, so the crystal may be unstable against one.", "The hull is built from a list of measured and predicted phases of these elements, in the same method. Most of those were relaxed by a learned potential and then loosely by DFT, which in a few left the potential's cell as it was.", "In our tests the cohesive energies of 22 transition metals missed by 0.4 eV per atom on average, and a compound carries its elements' errors in proportion.", "The states at the Fermi level are averaged over about 0.1 eV.", "A label such as Cr1 counts that element's sites, in the structure's order.", "Our list of phases has no other structure of this formula, so none was compared.", "r²SCAN puts the magnetic metals Cr, Fe and Co too low in energy beside many of their compounds, so one that has been made can seem unstable, most of all where that element is among its competing phases. In our tests, the formation energies of CoSb, Co₂P, Zr₂Co, HfCo₂, FeGe, FeSi and Cr₃Si lay about 0.1 to 0.2 eV per atom above measured ones, but those of Pt's alloys with Cr or Fe (CrPt₃, FePt, FePt₃ and Fe₃Pt) lay about as far below.", "r²SCAN can give a metal moments that are too large, or that the real one lacks, and can choose the wrong order.", "r²SCAN's large moments on Cr made several metals' volumes over 5% too large in our tests."], "caution": "Some of these results are doubtful; see the notes after them.", "structure": {"cell": {"a": 4.893, "c": 4.815}, "sites": [["Ti", "1a", 0, 0, 0], ["Cr", "1d", 0, 0, 0.5], ["Cr", "4k", 0.2503, 0.5, 0.2484], ["Ga", "2g", 0, 0.5, 0.7438]], "relaxed_in": "r²SCAN", "before_relaxation": {"source": "a calculated one from the Open Quantum Materials Database", "space_group": "P-4m2", "cell": {"a": 4.662, "c": 4.627}, "sites": [["Ti", "1a", 0, 0, 0], ["Cr", "1d", 0, 0, 0.5], ["Cr", "4k", 0.2508, 0.5, 0.252], ["Ga", "2g", 0, 0.5, 0.7452]]}}, "values": {"formation_energy_eV_per_atom": -0.056, "energy_above_hull_meV_per_atom": 125, "cohesive_energy_eV_per_atom": 3.53, "band_gap_eV": 0.0, "states_at_fermi_level_per_eV_per_atom": 0.43, "unenhanced_sommerfeld_coefficient_mJ_per_K2_per_mol_of_atoms": 1.01, "density_g_per_cm3": 6.44, "volume_Å3_per_atom": 14.41, "magnetic_order": "ferrimagnetic", "kind_of_order_is_decided_in_this_method": false, "net_moment_μB_per_formula_unit": 1.2, "dimensions_of_bonding": 3, "is_polar": false, "nearest_neighbours_Å": {"Ti–Cr": 2.41, "Cr–Cr": 2.44, "Cr–Ga": 2.68}, "neighbours": {"Ti": "10 Cr (2 at 2.41 and 8 at 2.99 Å, the nearest two 180° apart) and 4 Ga at 2.74 Å", "Cr1": "2 Ti at 2.41 Å (180° apart), 4 Ga at 2.71 Å and 8 Cr at 2.99 Å", "Cr2": "8 Cr (2 at 2.44 to 2.45 and 6 at 2.95 to 2.99 Å), 4 Ga (1 at 2.68, 1 at 2.72 and 2 at 2.73 Å) and 2 Ti at 2.99 Å", "Ga": "10 Cr at 2.68 to 2.73 Å and 2 Ti at 2.74 Å [icosahedron]"}, "lowest_mixture_of_other_formulas": [{"formula": "Cr", "share_of_atoms": 0.625}, {"formula": "TiGa2", "space_group": "I4_1/amd", "share_of_atoms": 0.375, "formation_energy_eV_per_atom": -0.483, "structure_is_from": "the Materials Project"}], "energy_above_that_mixture_meV_per_atom": 125}, "notes_on_the_results": {"notes": ["The formation energy is relative to ω-Ti (lower in r²SCAN than its usual form), antiferromagnetic bcc Cr and α-Ga.", "The magnetic order is undecided, since most of the net moment is that of Cr spins, alone or in chains or layers, on which the other spins' couplings largely cancel, and no order was obtained that differs only in that these alternate.", "In its magnetic order, a distortion strains the crystal by up to 0.5% and shifts atoms by up to 0.08 Å, which is averaged out in the structure that is given."]}, "run_times": {"relaxation_and_ground_state": ["The learned potential PET-OMat, first guess at the structure, which DFT may not use (8 atoms): 15 s on 4 vCPUs (AMD EPYC).", "r²SCAN single point, 23 runs: from 11 s (8 atoms, 320 k-points, light settings) to 49 s (8 atoms, 864 k-points, spin-polarised) on 4 vCPUs (AMD EPYC), summing to 12 min.", "r²SCAN single point, 6 runs (spin-polarised): from 12 s to 28 s (both of those: 16 atoms, 144 k-points, light settings) on 16 vCPUs (AMD EPYC), summing to 2.0 min.", "r²SCAN relaxation, 5 runs (spin-polarised): from 9 s (8 atoms, 360 k-points, 6 steps) to 55 s (8 atoms, 360 k-points, 11 steps) on 16 vCPUs (AMD EPYC), summing to 2.7 min.", "r²SCAN single point, 7 runs (spin-polarised): from 51 s (8 atoms, 250 k-points, light settings) to 2.9 min (16 atoms, 196 k-points, light settings) on 4 vCPUs (AMD EPYC), summing to 11 min.", "r²SCAN single point, 4 runs (16 atoms, spin-polarised, light settings): from 1.8 min (196 k-points) to 3.3 min (192 k-points) on 16 vCPUs (AMD EPYC), summing to 11 min.", "r²SCAN single point with band energies (8 atoms, 700 k-points, bands at 497 k-points, spin-polarised): 62 s on 16 vCPUs (Intel Xeon).", "Together these used 6.0 vCPU-hours."]}}